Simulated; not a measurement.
{"formula": "La2SbS5", "space_group": "Pbam", "property": "Mössbauer parameters", "of": {"nucleus": "121Sb"}, "method": {"name": "r²SCAN", "program": "dft", "known_error": "In our tests its isomer shifts missed 16 measured ones by 0.5 mm/s on average, and its quadrupole couplings missed 83 measured ones of various elements, three of them Sb's, by 10% in the median."}, "notes": ["The parameters are for atoms at rest. Velocities are for the γ ray of 37.13 keV. The coupling is eQVzz, for the ground level's tabulated quadrupole moment Q of −543 mb (Stone, IAEA, INDC(NDS)-0833, 2021).", "The isomer shift is against InSb, from the density at the nucleus by a straight line that is fitted to the measured shifts of 16 sites. In our tests that line put InSb itself at +0.47 mm/s, and not at zero. How well it ranks similar crystals hasn't been tested.", "Spin–orbit coupling is left out, which can move the gradients at and beside Sb. In our tests it moved some heavy elements' by next to nothing, and Bi's in Bi₂Se₃ by over half."], "caution": "Some of these results are doubtful; see the notes after them.", "values": {"sites": {"Sb": {"isomer_shift_mm_per_s": -4.38, "quadrupole_coupling_mm_per_s": 0.41, "Vzz_1e21_V_per_m2": -0.94, "asymmetry": 0.65, "Vzz_axis": "at 13° to its shortest bond (to S)"}}}, "structure": {"cell": {"a": 7.82, "b": 11.429, "c": 4.12}, "sites": [["La", "4g", 0.0687, 0.3311, 0], ["Sb", "2b", 0, 0, 0.5], ["S", "2d", 0, 0.5, 0.5], ["S", "4g", 0.1883, 0.0692, 0], ["S", "4h", 0.1502, 0.7947, 0.5]], "relaxed_in": "r²SCAN", "starting_structure": "a calculated one from the Alexandria database"}, "ground_state": {"method": "r²SCAN", "program": "dft", "energy_above_hull_meV_per_atom": 10, "magnetic_order": "none"}, "notes_on_the_results": {"notes": ["At Sb, a coarser mesh of k-points changes the quadrupole coupling by 0.02 mm/s.", "By Löwdin's projections, Sb's valence shell holds 1.73 s and 2.33 p electrons, of which the p orbital along the axis of Vzz holds 0.78 electrons, and the two across it 0.78 each on average. These counts move charge from anions to cations, so they compare only between sites with like neighbours, and to about 0.03 electron. In our tests an imbalance of under 0.2 electron followed the gradient poorly. In a few test crystals an s electron was worth about −19 mm/s of shift, and a p electron +1."]}, "run_times": {"this_property": ["r²SCAN single point with electric field gradients, 2 runs (16 atoms): 13 s (270 k-points) and 19 s (520 k-points) on 16 vCPUs (AMD EPYC).", "r²SCAN single point (16 atoms, 270 k-points): 18 s on 16 vCPUs (AMD EPYC).", "Together these used 13 vCPU-minutes."]}}